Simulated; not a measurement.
{"step": "SiHN(CH3)2* → N(CH3)2* + SiH*", "face": "tetragonal WSi₂(112)", "about": "Part of a network of reactions for the thermal atomic layer deposition of WSi2 on itself. The slab was cut from the crystal at rev-vdW-DF2's lattice (a = 3.226, c = 7.858 Å), and is 8.4 Å thick, with its lowest 57% of atoms held and Si outermost. In rev-vdW-DF2 it had the lowest surface energy of 19 endings of 9 low-index faces that aren't polar, each in its smallest cell, at chemical potentials midway between those of the film's equilibria with its two neighbouring solids. In rev-vdW-DF2's tests of this slab with Cl, CO and an adatom, a finer k-mesh than the energies' moved an energy of adsorption by up to 0.005 eV (0.3%), a wider cell (where the site was the same) by 0.04 eV (2.4%), and more held layers by 0.09 eV (5.5%), where the percentages are of those energies' mean size. Its outer atoms shift off their symmetric places, in patterns that lie within 0.02 eV a cell of one another. The film is taken to be this form of the crystal, though it may grow in another, or be amorphous.", "method": "Plane-wave PAW DFT in our DFT code. rev-vdW-DF2 made the structures and vibrations, from starts that learned potentials proposed, and r²SCAN+rVV10, optB88-vdW and RPBE are single points on those structures. optB88-vdW is close kin to rev-vdW-DF2, so their agreement shows little, and RPBE has no dispersion, so it binds large fragments too weakly. A star marks what is adsorbed. Each fragment is alone in its cell on a clean face, where a film that grows is crowded and rough. Energies are electronic, with no zero-point energy unless they say so. The slab is W24Si60, with its lowest 48 atoms held, in a cell of 1.24 nm² by 25 Å, with a dipole correction. Its k-mesh is 2×2 shifted for structures and 3×3 for energies, which are extrapolated from a Gaussian smearing of 0.2 eV. Each energy had a search for lower electronic states. rev-vdW-DF2's also tested for a magnet, and the other methods have spin only where it found one. Wavenumbers are with the slab held still, so by the reduced mass the stretch of a bond to one of its atoms is too low, by up to about half where that atom is much the lighter. Reactants and products are each at their lowest found, and apart, from runs that aren't among those timed here. Atoms count as bonded within 1.22 times the sum of their covalent radii plus 0.1 Å, and hollows of different stacking aren't told apart.", "search": "The learned potential PET-MAD began 18 scans and 40 guesses with the bonds half made, and refined the lowest, which it also tried at 24 other places. Another learned potential climbed from 32 copies of the lowest tops. DFT tried 3 of the lowest paths, and a lower one may exist. Moves between sites and conformers are taken to be faster than the step. One calculator jumped between all these structures, which is the likely cause of any warning on its trajectory's energy.", "known_errors": ["Against 15 barriers of small molecules on Ru, Rh, Ir and NiAl, derived from measurements (three are those of functionals that match molecular beams, one of them RPBE), the mean absolute error was 0.41 eV (46% of the mean size) in rev-vdW-DF2, 0.50 (55%) in r²SCAN+rVV10, 0.35 (39%) in optB88-vdW and 0.16 (18%) in RPBE. On average rev-vdW-DF2 put the 7 from the gas 0.56 eV (77%) too low, the 5 splittings on the surface 0.29 eV (31%) too low and the 3 recombinations 0.28 eV (22%) too high. In rev-vdW-DF2, 29 differences between them of over 0.2 eV (0.87 on average) were 58% off, and 86% had the right sign. So rev-vdW-DF2 missed our pass mark (0.2 eV and 25%, with differences under 50% off and 85% right in sign). RPBE met it. Trends between faces are barely tested. No measured case had a halogen, a precursor or a large ligand, or was on Mo or a silicide.", "A random 162 steps were searched again on PET-MAD alone, about three times as hard and from another seed. In rev-vdW-DF2 its top was over 0.1 eV lower (about 14% of a typical barrier) in 24, and that much higher in 11. Only 10 of the lower ones were converged saddles that lead to the products, and those were at most 0.5 eV lower.", "As a test of the program alone, VASP made r²SCAN+rVV10 single points on the same structures for 1099 steps of smaller fragments without spin. Its barriers differed from our DFT code's by a mean 0.004 eV (0.6% of their mean size), and by at most 0.03."], "outcome": "The top is a saddle that was converged on DFT's forces, with a negative curvature along its mode. DFT relaxations from its two sides gave the structures before and after it. Those could stop at 0.05 eV/Å, so either may be a shelf and no true minimum.", "top_above_the_reactants_eV": {"rev-vdW-DF2": 0.07, "r²SCAN+rVV10": 0.11, "optB88-vdW": 0.06, "RPBE": -0.01, "range": "0.12 eV, of values near zero (0.05 eV without RPBE)"}, "reaction_energy_eV": {"rev-vdW-DF2": -0.02, "r²SCAN+rVV10": -0.01, "optB88-vdW": -0.14, "RPBE": -0.23, "range": "0.22 eV, of values near zero (0.13 eV without RPBE)", "signs": "too near zero to tell"}, "rates": {"about": "By transition-state theory, at kT/h over the highest in free energy of the top and the two sides, with no tunnelling, diffusion or count of equivalent paths. Where two fragments meet, a constant is per site, and is to be multiplied by both coverages. The adsorbate's atoms vibrate harmonically on a rigid slab, with imaginary modes and those under 50 cm⁻¹ raised to that, which understates the entropy of what is loosely bound.", "°C": [200, 300, 400], "forward": {"rev-vdW-DF2_zero_point_change_to_the_top_eV": -0.03, "rev-vdW-DF2_prefactor_over_the_top_at_300_°C_per_s": "8.2e+12", "log10_rate_constant_per_s": {"rev-vdW-DF2": [12.4, 12.5, 12.6], "r²SCAN+rVV10": [12.1, 12.2, 12.4], "optB88-vdW": [12.5, 12.6, 12.7], "RPBE": [13.0, 13.1, 13.1], "range": [0.9, 0.9, 0.7], "range_without_RPBE": [0.4, 0.4, 0.3]}}, "backward": {"rev-vdW-DF2_zero_point_change_to_the_top_eV": 0.0, "rev-vdW-DF2_prefactor_over_the_top_at_300_°C_per_s": "6.9e+11", "log10_rate_constant_per_s": {"rev-vdW-DF2": [10.8, 11.0, 11.1], "r²SCAN+rVV10": [10.6, 10.8, 10.9], "optB88-vdW": [9.7, 10.0, 10.3], "RPBE": [9.1, 9.7, 10.1], "range": [1.7, 1.3, 1.0], "range_without_RPBE": [1.1, 1.0, 0.8]}}}, "in_rev-vdW-DF2": {"apart": {"SiHN(CH3)2*": "N to 1 Si; Si to 4 Si and 1 W", "N(CH3)2*": "N to 1 Si", "SiH*": "Si to 2 Si and 1 W"}, "along_the_path": {"before": {"eV_against_the_top_on_the_structures_mesh": -0.06, "parting_N5–Si10_Å": 2.03, "bonded": "N to 1 Si; Si to 4 Si and 1 W"}, "top": {"eV_against_the_top_on_the_structures_mesh": 0.0, "parting_N5–Si10_Å": 2.49, "bonded": "N to 1 Si; Si to 4 Si and 1 W"}, "after": {"eV_against_the_top_on_the_structures_mesh": -0.09, "parting_N5–Si10_Å": 3.22, "bonded": "N to 1 Si; Si to 4 Si and 2 W"}}, "at_the_top": {"bonds_to_the_slab_Å": {"N5–Si(s)": [1.78], "Si10–Si(s)": [2.43, 2.53, 2.56, 2.58], "Si10–W(s)": [2.65]}, "own_bonds_Å": {"C1–N5": 1.46, "N5–C6": 1.46, "Si10–H11": 1.5}, "bader_charge_e": -0.63, "bader_charges_e": {"C1": 0.32, "N5": -1.41, "C6": 0.32, "Si10": 0.66}, "work_function_eV": {"clean": 4.63, "with_it": 4.06}, "d_band_centre_of_the_bonded_atoms_when_clean_eV": -0.31, "largest_move_of_a_slab_atom_Å": 0.7, "wavenumbers_cm-1": "30i 100 106 143 183 207 240 261 282 292 328 507 516 670 924 1035 1071 1120 1137 1230 1384 1407 1419 1433 1434 1454 2071 2892 2899 2947 2955 2998 3010", "structure_Å": "C1 0.00 0.00 2.59; H2 0.68 -0.33 3.39; H3 -0.93 0.37 3.06; H4 -0.25 -0.86 1.95; N5 0.65 1.04 1.80; C6 1.06 2.18 2.62; H7 0.19 2.69 3.07; H8 1.72 1.83 3.43; H9 1.61 2.91 2.01; Si10 2.66 0.42 0.47; H11 3.25 0.21 1.83; Si(s) 0.28 1.29 0.07; Si(s) 3.04 0.04 -1.90; W(s) 2.22 2.46 -1.17; Si(s) 4.68 1.70 -0.49; Si(s) 1.36 -1.54 -0.48"}}, "notes_on_the_results": {"doubts": ["SiHN(CH3)2* moves an atom of the slab by 0.81 Å, so it doesn't simply lie on the face as that was cut."]}, "run_times": ["a search for a fragment's poses with the learned potential PET-MAD (95 atoms): 656 s on 16 vCPUs (Intel Xeon).", "a search for a step's saddles with the learned potential PET-MAD (95 atoms): 464 s on 16 vCPUs (AMD EPYC).", "rev-vdW-DF2 search for a saddle and its ends in our DFT code, with the learned potential PET-MAD choosing the steps (95 atoms): 771 s on 16 vCPUs (Intel Xeon).", "rev-vdW-DF2 relaxation of a slab in our DFT code (84 atoms): 26 s on 16 vCPUs (AMD EPYC).", "rev-vdW-DF2 single point on a slab in our DFT code, with a search for lower electronic states, 3 runs (84 to 95 atoms): 16 to 575 s each on 16 vCPUs (AMD EPYC, Intel Xeon).", "r²SCAN+rVV10 single point on a slab in our DFT code, with a search for lower electronic states, 2 runs (84 to 95 atoms): 82 to 114 s each on 16 vCPUs (AMD EPYC).", "optB88-vdW single point on a slab in our DFT code, with a search for lower electronic states, 2 runs (84 to 95 atoms): 29 to 44 s each on 16 vCPUs (AMD EPYC).", "RPBE single point on a slab in our DFT code, with a search for lower electronic states, 2 runs (84 to 95 atoms): 19 to 32 s each on 16 vCPUs (AMD EPYC).", "searches for saddles and their ends with a learned potential, and not DFT (95 atoms): 11 s on one shared H100.", "rev-vdW-DF2 force constants of an adsorbate by finite differences in our DFT code, 2 runs (95 atoms): 1,176 to 1,335 s each on 16 vCPUs (Intel Xeon)."]}